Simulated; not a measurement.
{"formula": "Na2TbMoO4(PO4)", "space_group": "Ibca", "property": "lattice thermal conductivity", "of": {"temperature_K": 300}, "method": {"name": "the phonons' Boltzmann equation by relaxation times, with three-phonon and isotope scattering, and wave-like tunnelling between branches, on forces from r²SCAN", "program": "Our DFT code and phono3py 4.13, with our own scripts for the force constants", "known_error": "In our tests near 300 K, some in PBEsol, crystals that were too anharmonic for this method or had imaginary modes came out at 0.3 to 4 times the measured value."}, "notes": ["The crystal is taken as perfectly ordered, and any mixing of its elements on one kind of site, as in a solid solution, would usually lower the conductivity, and greatly if their masses differ widely.", "The 4f levels that are held in the core, which scatter phonons in a real crystal, are left out.", "Wavevectors q are in the reciprocal axes of the conventional cell.", "Our tests of these vibrations against measurement had no crystal with a partly filled 4f shell in the core.", "The remaining notes are on the crystal's structure and ground state.", "Tb is calculated as trivalent, with its 4f electrons held in the core, so their moment and levels are left out. Its PAW file is pslibrary's, regenerated with an added f projector that was set by agreement with VASP.", "Tb's filled 4f level can really lie above the anions' bands, and narrow the gap greatly.", "The gap in r²SCAN is usually too narrow, unless a real 4f level lies inside it."], "caution": "Some of these results are doubtful; see the notes after them.", "structure": {"cell": {"a": 6.921, "b": 12.119, "c": 17.91}, "sites": [["Na", "16f", 0.0096, 0.0498, 0.154], ["Tb", "8d", 0.25, 0.3209, 0], ["Mo", "8e", 0, 0.25, 0.3205], ["P", "8d", 0.25, 0.0684, 0], ["O", "16f", 0.0365, 0.1301, 0.7673], ["O", "16f", 0.0757, 0.1471, 0.0077], ["O", "16f", 0.2077, 0.2282, 0.3774], ["O", "16f", 0.238, 0.0072, 0.5687]], "relaxed_in": "r²SCAN", "starting_structure": "a calculated one from the Materials Project"}, "values": {"conductivity_W_per_m_K": null}, "ground_state": {"method": "r²SCAN", "program": "our DFT code", "energy_above_hull_meV_per_atom": 23, "magnetic_order_without_4f_moments": "none"}, "notes_on_the_results": {"notes": ["The conductivity isn't settled, since the fitted force constants give imaginary phonons, among them one of 24i cm⁻¹ at the zone-boundary point q = (0, 0, 1) (in the Brillouin zone of Ibca), with 40% of its kinetic energy on Na, 26% on Mo and 22% on O, so the crystal may be unstable at 0 K in this method, though the error from the fit or the k-points can be as large in a soft mode.", "With the imaginary modes simply left out, phono3py gives 0.75 W/(m K) at 300 K, as a mean over directions, with principal values from 0.72 to 0.78. That is by relaxation times and tunnelling, and without four-phonon scattering. It may be far off, and counts as no value. In our test in DFT, five real crystals with modes of up to 110i cm⁻¹ came out at 0.3 to 1.9 times their measured conductivities.", "Its harmonic spectrum, by frozen waves, leaves it unsettled whether any mode is imaginary. The lowest came out at 13i cm⁻¹ at q = (1/3, 0, 1)."]}, "run_times": {"this_property": ["Drawing of randomly displaced supercells: 4 s on 4 vCPUs (Intel Xeon).", "Our DFT code, r²SCAN single point, 40 runs: from 13 s (156 atoms, 1 k-point) to 2.3 min (260 atoms, 4 k-points) on 16 vCPUs, summing to 35 min.", "Our DFT code, r²SCAN DFPT permittivity and Born charges with their ground state (52 atoms, 16 k-points): 13 min on 16 vCPUs (Intel Xeon).", "phono3py, harmonic phonons, after a fit of force constants to given forces (52 atoms, 90 q-points): 4.4 min on 16 vCPUs (Intel Xeon).", "phono3py, phonon Boltzmann transport by relaxation times with three-phonon scattering, after a fit of force constants to given forces (52 atoms, 90 q-points): 10 min on 16 vCPUs (Intel Xeon).", "Together these used 17 vCPU-hours."]}}